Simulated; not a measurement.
{"formula": "Sc2HfIr", "space_group": "Cmcm", "property": "orbital make-up of the electronic states", "method": {"name": "r²SCAN, with Löwdin's projections of the states", "program": "our DFT code", "known_error": "In our tests on 61 crystals, our DFT code and VASP agreed within 0.05 eV on a centre and 1 point on a share nine times in ten, but another choice of orbitals often changes a share by 10 to 60% of itself, and typically moves a centre by 0.1 eV, or by 0.3 for an early metal's d and 0.7 for a metal's p."}, "notes": ["Our DFT code projects the states on free atoms' orbitals, made orthogonal by Löwdin's method, and our own script averages over energy, so counts and shares are approximate.", "A shell's centre is the mean energy of the middle 80% of its filled states, over all its element's atoms, and its marks are the means around their 10% and 90% points. Its count includes its share of the bonds, so a formally empty shell has one too.", "Energies are from the Fermi level, and states are counted down to −12 eV, or −17 for Sc 3d and Hf 5d. A shell may have gaps between its marks, so its centre is a mean and needn't be a level. Weight in a distant band can pull a mark far out, and the centre too.", "Densities of states are of both spins, and are converged to about 5%, except beside narrow peaks and in dips. Those at the Fermi level are averaged over about 0.1 eV, so beside a steep edge they take in its tail.", "The rest of the states lies in shells that aren't named, such as most elements' outer s, or in no orbital, as between the atoms. Most metals' empty p shells aren't projected on, so their neighbours' counts and shares take in part of that weight.", "The d shell of Sc is wide enough to take in part of the neighbours' states, so its weight in the filled states and at the Fermi level can be too high.", "These states are calculated without spin–orbit coupling, which would split Hf 5d and Ir 5d."], "structure": {"cell": {"a": 3.44, "b": 11.072, "c": 8.804}, "sites": [["Sc", "8f", 0, 0.1356, 0.0644], ["Hf", "4c", 0, 0.4375, 0.25], ["Ir", "4c", 0, 0.7556, 0.25]], "relaxed_in": "r²SCAN", "starting_structure": "a calculated one from the Alexandria database"}, "values": {"filled_shells": {"Sc 3d": {"electrons_per_atom": 1.8, "centre_eV": -1.77, "lower_mark_eV": -3.9, "upper_mark_eV": -0.2}, "Hf 5d": {"electrons_per_atom": 3.1, "centre_eV": -1.84, "lower_mark_eV": -4.0, "upper_mark_eV": -0.3}, "Ir 5d": {"electrons_per_atom": 8.0, "centre_eV": -3.26, "lower_mark_eV": -4.1, "upper_mark_eV": -1.9}}, "states_at_the_fermi_level_per_eV_per_atom": 0.79, "mean_states_per_eV_per_atom_in_ranges_from_the_fermi_level": {"−1.5 to 0 eV": 0.78, "−0.3 to 0 eV": 0.94, "0 to 0.3 eV": 0.85, "0 to 1.5 eV": 1.1}, "shares_at_the_fermi_level_percent": {"Sc 3d": 44, "Hf 5d": 28, "Ir 5d": 7, "the rest": 21}, "states_at_the_fermi_level_per_eV_per_atom_of_its_element": {"Sc 3d": 0.69, "Hf 5d": 0.87, "Ir 5d": 0.23}}, "ground_state": {"method": "r²SCAN", "program": "our DFT code", "energy_above_hull_meV_per_atom": 109, "magnetic_order": "none"}, "notes_on_the_results": {"notes": ["Within 1.5 eV of the Fermi level the density of states, per eV and atom and averaged over about 0.1 eV, is highest (1.42) at +1.45 eV. Within 1.5 eV of the Fermi level it is lowest (0.42) at −1.35 eV."]}, "run_times": {"this_property": ["Our DFT code, r²SCAN single point with density of states (8 atoms, 484 k-points, 3,200-point k-mesh for the density of states): 34 s on 16 vCPUs (AMD EPYC)."]}}